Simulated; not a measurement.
{"formula": "MgVPt2", "space_group": "P4/mmm", "property": "altermagnetism and spin splitting", "method": {"name": "r²SCAN", "program": "dft", "known_error": "Its classing of a given order agreed with a second analysis for all 137 antiferromagnets in our tests, so it is as sure as the calculated order and structure."}, "notes": ["In the calculated order, spins are opposed in half of the V–V pairs at 2.84 Å and in all at 4.02 Å. The real crystal's pattern can be another.", "The values leave out spin–orbit coupling.", "The remaining notes are on the crystal's structure and ground state.", "r²SCAN can give a metal moments that are too large, or that the real one lacks, and can choose the wrong order."], "caution": "The crystal's structure or ground state is in some doubt; see the notes after the results.", "structure": {"cell": {"a": 2.84, "c": 7.426}, "sites": [["Mg", "1a", 0, 0, 0], ["V", "1b", 0, 0, 0.5], ["Pt", "2h", 0.5, 0.5, 0.2577]], "relaxed_in": "r²SCAN", "starting_structure": "a calculated one from the Alexandria database"}, "values": {"is_altermagnet": false, "largest_spin_moment_within_a_sphere_μB": 1.56}, "ground_state": {"method": "r²SCAN", "program": "dft", "energy_above_hull_meV_per_atom": 42, "magnetic_order": "antiferromagnetic"}, "notes_on_the_results": {"notes": ["It isn't an altermagnet, since a translation takes one spin's atoms to the other's, which makes the two spins' bands the same at every k-point. None of the orders that were searched is one.", "The remaining notes are on the crystal's structure and ground state.", "In its magnetic order, a distortion strains the crystal by up to 0.3%, which is averaged out in the structure that is given."]}}